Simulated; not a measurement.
{"formula": "K(HF)(H2PO4)", "space_group": "P2_1/c", "property": "spin–orbit splittings at the band edges", "method": {"name": "r²SCAN with spin–orbit coupling", "program": "dft", "known_error": "In our tests on 11 semiconductors with no atom heavier than tellurium, r²SCAN's split-off energies were typically 5% under the measured ones (in Carrier and Wei, arXiv:cond-mat/0403409), while its gaps are usually too narrow, and its spin splittings have had only one test against measurement (Sakano et al., arXiv:1205.3005)."}, "notes": ["The bands, and so the gap, were made self-consistent with spin–orbit coupling, with no atom moved.", "The crystal has an inversion, which with time reversal keeps every level twofold, so no band's spins are split.", "The remaining notes are on the crystal's structure and ground state.", "The gap in r²SCAN is typically 20 to 30% too narrow, by our tests."], "values": {"r²SCAN_gap_without_the_coupling_eV": 6.54, "r²SCAN_gap_with_the_coupling_eV": 6.54, "valence_top_at": "Γ", "conduction_bottom_at": "Γ", "valence_spin_splitting_meV": 0, "valence_spin_splitting_coefficient_α_eV_Å": 0, "conduction_spin_splitting_meV": 0, "conduction_spin_splitting_coefficient_α_eV_Å": 0}, "structure": {"cell": {"a": 6.166, "b": 12.117, "c": 6.985, "beta": 115.51}, "sites": [["K", "4e", 0.1417, 0.1326, 0.386], ["H", "4e", 0.0264, 0.6139, 0.7045], ["H", "4e", 0.4558, 0.7075, 0.2823], ["H", "4e", 0.4711, 0.5192, 0.3106], ["P", "4e", 0.3496, 0.6407, 0.5927], ["O", "4e", 0.0995, 0.6671, 0.5687], ["O", "4e", 0.3667, 0.6208, 0.3856], ["O", "4e", 0.4456, 0.5366, 0.7411], ["O", "4e", 0.475, 0.2386, 0.7889], ["F", "4e", 0.0262, 0.0752, 0.6934]], "relaxed_in": "r²SCAN", "starting_structure": "a measured one from the Crystallography Open Database"}, "ground_state": {"method": "r²SCAN", "program": "dft", "energy_above_hull_meV_per_atom": 0, "magnetic_order": "none"}, "notes_on_the_results": {"notes": ["Without the coupling, neither edge is a threefold level that lies clear of the other bands, so no split-off energy is given."]}, "run_times": {"this_property": ["r²SCAN+SOC single point with band energies (40 atoms, 20 k-points, with a search for the band edges over many further k-points): 37 s on 16 vCPUs (AMD EPYC)."]}}